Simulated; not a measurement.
{"title": "The residual resistivity of TiSi2 (C54) with a long-range order of 0.89", "composition, at.%": {"Ti": 33.3, "Si": 66.7}, "the perfect crystal": "TiSi2 (C54), Fddd (70)", "series": ["The residual resistivity of TiSi2 (C54) as it loses its order", "The residual resistivity of silicides with a long-range order of about 0.9"], "method": "The Kubo–Greenwood formula, summed by our own script on the levels and velocities of plane-wave PAW DFT in VASP 6.6.1, in r²SCAN, PBEsol and LDA, all on structures that PBEsol relaxed at 400 eV on 2×2×2 k-points. Each method has one self-consistent run on each cell, on 8 other inequivalent k-points, at 400 eV, with a Gaussian smearing of 0.1 eV and the PBE PAW datasets Si and Ti_pv. The runs have no spin, and no moments were tried. A periodic cell conducts perfectly by itself, so each one's conductivity, as a mean over directions, was summed with an added scattering rate η of 0.1 to 0.5 eV (a Lorentzian's half width), and fitted to 1/(ρ + aη) + cη. The result is the cells' mean ρ, and the extrapolation is our own. The atoms are at rest, so it leaves out phonons, as well as grain boundaries, surfaces, spin–orbit coupling and localisation beyond the cell.", "structures found by": "Three supercells of different shapes each had 70 Ti and 140 Si sites. In each, 5 random atoms of each element swapped places. The long-range order is 1 less the shares of each element's sites that hold the other, so that 0 is random. Each cell was shaken and relaxed on the learned potential PET-MAD, and PBEsol then relaxed its atoms and its cell. The disorder is frozen in, and wasn't annealed. We didn't calculate whether the crystal would hold so much, or would hold it in this form, so a real film may instead have other defects, clusters or a second phase.", "our tests": "We compared about 680 of our results with about 3 defects for each 100 sites, in PBEsol, with the dilute limit by another method and program, which they needn't match exactly. In hosts with ample carriers, about 530 defects with no spin gave a median of 0.99 times that limit, with four fifths between 0.78 and 1.22 times, and all between 0.3 and 2.5. Another 70 weak scatterers, whose limit is under 5 µΩ·cm, gave 0.8 to 2.3 times, and 34 that were run with spin 0.2 to 1.9. In semimetals and other hosts with few carriers, 46 gave 0.1 to 3.3 times. That leaves out the cases that we call unresolved and ten whose guests lay in another place, and no larger amount was compared. The functionals share these errors, so their spread is no bound on them.", "lab check": "This method narrowly passed its lab check on crystals. r²SCAN (or PBEsol, for three with moments) was off by a factor of 1.32 on average, where our limit for passing is 1.35, against the measured residual resistivities of 21 crystals with 2 to 26% of vacancies or solutes. It gave 0.6 to 1.3 times the measured value, but 3.5 times for one nitride whose perfect crystal is unstable. It put in the right order all ten pairs that differ only in amount, and whose measured values differ by over 20%. None had interstitials or exchanged atoms, and none was of NiAl, TiN, Ru, Mo, Rh or Ir.", "results": {"r²SCAN": {"the residual resistivity, in µΩ·cm": 97.7, "the same from each cell alone, µΩ·cm": [96.4, 90.0, 107], "the same from η of 0.2 to 0.6 eV, µΩ·cm": 100, "the same for the perfect crystal, which should give zero, µΩ·cm": 1.1, "states at the Fermi level, per eV and atom": 0.4, "the perfect crystal's states there": 0.36, "energy over the perfect crystal, eV per atom": 0.113}, "PBEsol": {"the residual resistivity, in µΩ·cm": 99.6, "the same from each cell alone, µΩ·cm": [98.2, 91.7, 109], "the same from η of 0.2 to 0.6 eV, µΩ·cm": 102, "the same for the perfect crystal, which should give zero, µΩ·cm": 1.4, "states at the Fermi level, per eV and atom": 0.44, "the perfect crystal's states there": 0.39, "energy over the perfect crystal, eV per atom": 0.109}, "LDA": {"the residual resistivity, in µΩ·cm": 101, "the same from each cell alone, µΩ·cm": [100, 93.2, 111], "the same from η of 0.2 to 0.6 eV, µΩ·cm": 104, "the same for the perfect crystal, which should give zero, µΩ·cm": 1.4, "states at the Fermi level, per eV and atom": 0.45, "the perfect crystal's states there": 0.4, "energy over the perfect crystal, eV per atom": 0.111}}, "the methods' range, as % of their mean": 3, "each element's rough share of the states at the Fermi level within the atoms' spheres, in r²SCAN, %": {"Ti": 81, "Si": 19}, "the relaxed cells, in PBEsol": {"density, g/cm³": 4.12, "the perfect crystal's density, g/cm³": 4.18, "swelling over the perfect crystal with as many sites, % by volume (unsure by 0.5 points or more)": 1.3, "the largest principal strain of any cell against the perfect crystal, at equal volumes, % (unsure by up to 2 points)": 0.7, "rms move of the atoms from their sites, Å": 0.15, "shortest and typical distance from an atom of the first element to the nearest of the second, Å": {"Ti–Ti": [2.56, 3.13], "Ti–Si": [2.42, 2.53], "Si–Si": [2.29, 2.51]}}, "the first cell": {"vectors, Å": [[-4.755, -12.308, 4.3], [4.798, 4.083, 12.893], [-11.873, 8.182, 4.248]], "atoms, Å": [["Si", -15.44, -3.43, 10.75], ["Si", -3.57, -8.88, 6.46], ["Si", -14.23, -2.83, 12.92], ["Si", -2.27, -5.55, 8.6], ["Si", -3.63, -3.36, 6.43], ["Si", -3.56, -0.73, 6.43], ["Si", -2.31, -2.74, 8.61], ["Si", -2.33, 2.76, 8.57], ["Si", -1.16, 0.69, 6.49], ["Si", -1.11, 3.35, 6.49], ["Si", 0.02, 1.3, 8.61], ["Si", -4.74, -5.46, 12.89], ["Si", -3.5, -7.5, 10.82], ["Si", -3.48, -4.91, 10.83], ["Si", -2.28, -6.89, 12.97], ["Si", -2.36, -1.38, 12.89], ["Si", -1.17, -3.41, 10.77], ["Si", -1.17, -0.75, 10.74], ["Si", 0.04, -2.82, 12.91], ["Si", -0.09, 2.62, 12.88], ["Si", 2.26, 3.67, 13.07], ["Si", 1.19, 0.72, 10.75], ["Si", 1.21, 3.39, 10.76], ["Si", 2.4, 1.08, 12.9], ["Si", -2.29, -5.43, 17.18], ["Si", -1.14, -4.9, 15.04], ["Si", -4.65, -10.81, 4.46], ["Si", -4.78, -5.43, 4.29], ["Si", 1.21, -3.41, 15.07], ["Si", 1.22, -0.73, 15.05], ["Si", -2.42, -6.86, 4.34], ["Si", -2.38, -1.4, 4.29], ["Si", -1.19, -3.38, 2.17], ["Si", -1.13, -0.71, 2.21], ["Si", -11.87, 5.42, 8.56], ["Si", -4.62, -9.65, 8.64], ["Si", -5.87, 0.76, 6.3], ["Si", -5.91, 3.37, 6.38], ["Si", -4.6, 1.38, 8.56], ["Si", -9.51, -5.53, 12.85], ["Si", -3.5, 4.81, 6.38], ["Si", -8.3, -4.89, 10.76], ["Si", -2.36, 5.41, 8.56], ["Si", -7.11, -1.42, 12.91], ["Si", -5.91, -3.4, 10.77], ["Si", -5.96, -0.78, 10.74], ["Si", -4.73, -2.79, 12.92], ["Si", -4.65, 2.63, 12.75], ["Si", -3.57, 0.65, 10.73], ["Si", -3.55, 3.39, 10.67], ["Si", -2.37, 1.27, 12.85], ["Si", -2.33, 6.87, 12.88], ["Si", -1.17, 4.82, 10.7], ["Si", -5.93, -4.81, 15.04], ["Si", -0.04, 5.51, 12.83], ["Si", -4.69, -1.31, 17.16], ["Si", -3.51, -3.38, 15.04], ["Si", -3.53, -0.71, 15.02], ["Si", -2.32, -2.77, 17.16], ["Si", -7.09, -1.34, 4.16], ["Si", -1.16, 0.7, 15.01], ["Si", -1.12, 3.43, 14.96], ["Si", -4.74, -2.78, 4.23], ["Si", -4.81, 2.69, 4.27], ["Si", -7.13, -8.68, 8.69], ["Si", -3.53, 0.85, 2.11], ["Si", -8.29, -8.82, 6.43], ["Si", -2.35, 1.09, 4.32], ["Si", -7.11, -5.37, 8.58], ["Si", -4.62, -4.37, 8.78], ["Si", -6.0, -7.41, 6.45], ["Si", -5.9, -4.7, 6.43], ["Si", -4.75, -7.02, 8.63], ["Si", -4.74, -1.4, 8.57], ["Si", -8.3, 4.81, 6.39], ["Si", -13.03, -4.78, 10.65], ["Si", -7.09, 5.48, 8.58], ["Si", -11.87, -1.38, 12.87], ["Si", -10.67, -3.48, 10.75], ["Si", -10.72, -0.89, 10.63], ["Si", -9.56, -2.88, 12.93], ["Si", -9.66, 2.63, 12.79], ["Si", -7.23, 3.67, 12.54], ["Si", -8.31, 0.49, 10.6], ["Si", -8.43, 3.11, 10.56], ["Si", -7.1, 1.06, 12.77], ["Si", -7.07, 6.83, 12.95], ["Si", -5.89, 4.86, 10.71], ["Si", -4.69, 5.56, 12.88], ["Si", -9.46, -1.33, 17.17], ["Si", -8.32, -3.43, 15.08], ["Si", -8.29, -0.76, 15.0], ["Si", -7.09, -2.78, 17.18], ["Si", -5.95, 0.8, 15.0], ["Si", -5.91, 3.53, 14.75], ["Si", -4.7, 1.37, 17.14], ["Si", -9.47, 2.79, 4.3], ["Si", -3.47, 4.84, 14.94], ["Si", -3.48, 7.49, 15.06], ["Si", -7.12, 1.34, 4.2], ["Si", -11.85, -5.37, 8.55], ["Si", -10.67, -7.45, 6.4], ["Si", -10.7, -4.73, 6.45], ["Si", -9.48, -6.79, 8.49], ["Si", -6.97, 0.38, 8.44], ["Si", -8.31, -3.27, 6.43], ["Si", -8.23, -0.66, 6.16], ["Si", -7.13, -2.74, 8.59], ["Si", -7.11, 2.95, 8.51], ["Si", -13.09, 0.69, 10.75], ["Si", -1.22, -4.82, 6.45], ["Si", -11.88, 1.24, 12.87], ["Si", 0.02, -1.37, 8.61], ["Si", -10.67, 4.76, 10.71], ["Si", -10.65, 7.44, 10.73], ["Si", -9.53, 5.43, 12.89], ["Si", 2.44, 2.79, 8.65], ["Si", -8.27, 8.85, 10.71], ["Si", -13.05, -0.77, 15.02], ["Si", -7.04, 9.42, 12.84], ["Si", 0.03, -5.51, 12.92], ["Si", -10.64, 0.7, 15.0], ["Si", -10.67, 3.36, 15.01], ["Si", -9.38, 1.36, 17.11], ["Si", -9.46, 6.75, 17.17], ["Si", -8.2, 4.73, 15.05], ["Si", -8.27, 7.41, 15.02], ["Si", -7.11, 5.42, 17.18], ["Si", -7.03, 10.92, 17.11], ["Si", -5.89, 8.92, 15.06], ["Si", -10.69, -0.7, 19.26], ["Si", -9.47, 5.45, 4.27], ["Si", -14.21, -1.36, 8.6], ["Si", -8.23, 0.71, 19.25], ["Si", -13.01, -0.76, 6.44], ["Si", -11.92, 2.8, 8.56], ["Si", -10.69, 0.59, 6.34], ["Si", -10.68, 3.37, 6.41], ["Si", -9.67, 1.57, 8.42], ["Si", -9.49, 6.84, 8.57], ["Ti", -1.16, -6.17, 10.76], ["Ti", -2.4, -8.22, 8.64], ["Ti", -1.16, 2.04, 10.72], ["Ti", -2.39, -0.04, 8.59], ["Ti", -3.58, -6.12, 15.02], ["Ti", 0.02, 4.08, 8.6], ["Ti", -1.15, -2.06, 15.01], ["Ti", -2.35, -4.13, 12.91], ["Ti", -3.54, -2.03, 2.07], ["Ti", 0.02, -0.06, 12.88], ["Ti", -5.97, -10.16, 6.57], ["Ti", -3.61, -6.13, 6.5], ["Ti", -4.75, -8.16, 4.33], ["Ti", -1.25, -7.68, 15.39], ["Ti", -1.2, -2.09, 6.46], ["Ti", -2.39, -4.1, 4.3], ["Ti", 1.22, 2.01, 6.51], ["Ti", 0.01, -0.03, 4.36], ["Ti", -3.52, 6.12, 10.72], ["Ti", -4.73, 4.06, 8.53], ["Ti", -5.91, -2.05, 15.05], ["Ti", -7.12, -4.13, 12.89], ["Ti", -3.55, 2.08, 14.95], ["Ti", -4.74, -0.05, 12.88], ["Ti", -1.09, 6.17, 14.99], ["Ti", -2.35, 4.08, 12.82], ["Ti", -8.28, -6.04, 6.39], ["Ti", -4.68, -4.11, 17.17], ["Ti", -5.94, -1.98, 6.38], ["Ti", -7.14, -4.06, 4.27], ["Ti", -3.53, 2.06, 6.4], ["Ti", -4.71, -0.02, 4.21], ["Ti", -5.9, -6.18, 10.73], ["Ti", -3.57, -2.09, 10.74], ["Ti", -10.67, -1.99, 15.03], ["Ti", -11.92, -4.17, 12.82], ["Ti", -8.31, 2.06, 14.81], ["Ti", -9.5, -0.1, 12.84], ["Ti", -5.86, 6.16, 15.09], ["Ti", -8.27, -2.05, 19.31], ["Ti", -4.67, 8.21, 12.98], ["Ti", -5.93, 7.57, 10.76], ["Ti", -10.65, -2.04, 6.38], ["Ti", -7.06, -0.07, 17.13], ["Ti", -6.98, 2.72, 16.99], ["Ti", -8.28, 2.0, 6.4], ["Ti", -4.66, 4.14, 17.01], ["Ti", -5.89, 6.08, 6.36], ["Ti", -7.06, 4.14, 4.26], ["Ti", -8.29, -2.19, 10.81], ["Ti", -9.4, -4.1, 8.59], ["Ti", -9.17, -0.95, 8.44], ["Ti", -5.97, 2.0, 10.64], ["Ti", 1.23, -2.09, 10.76], ["Ti", -0.01, -4.12, 8.61], ["Ti", -8.28, 10.11, 15.0], ["Ti", -9.48, 8.17, 12.89], ["Ti", -10.63, 2.03, 19.33], ["Ti", -11.82, -0.04, 17.12], ["Ti", -13.07, 2.02, 6.45], ["Ti", -9.49, 4.06, 17.18], ["Ti", -10.7, 6.16, 6.39], ["Ti", -7.08, 8.16, 17.17], ["Ti", -13.11, -2.08, 10.8], ["Ti", -14.29, -4.1, 8.54], ["Ti", -10.72, 1.91, 10.66], ["Ti", -11.92, 0.11, 8.58], ["Ti", -11.8, -2.62, 8.6], ["Ti", -8.31, 6.05, 10.78], ["Ti", -9.49, 4.11, 8.53]]}, "run_times": ["relaxations with the learned potential PET-MAD, and not DFT, 4 runs (210 atoms): 32 to 457 s each on 4 vCPUs (Intel Xeon).", "PBEsol relaxation, in VASP, 4 runs (210 atoms): 601 to 4,823 s each on 32 vCPUs (AMD EPYC, Intel Xeon).", "r²SCAN single point with optical matrix elements, in VASP, 6 runs (210 atoms): 2,737 to 3,639 s each on 32 vCPUs (AMD EPYC).", "PBEsol single point with optical matrix elements, in VASP, 6 runs (210 atoms): 1,251 to 2,573 s each on 32 vCPUs (AMD EPYC, Intel Xeon).", "LDA single point with optical matrix elements, in VASP, 6 runs (210 atoms): 875 to 2,542 s each on 32 vCPUs (AMD EPYC, Intel Xeon)."]}